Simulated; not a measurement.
{"material": "amorphous Ti₀.₇Hf₀.₃O₂ on InP", "family": "amorphous insulators on silicon, germanium and other cubic channels", "design": {"channel": "InP", "host": "Ti", "guest": "Hf", "share": 0.3, "nitrogen": 0}, "what": "one periodic stack of amorphous Ti₀.₇Hf₀.₃O₂ and InP(001), with two interfaces", "formula": "Hf14In48Ti33O106P40", "method": "A stack is periodic, with two abrupt interfaces on InP(001), and has no native oxide, interlayer, hydrogen or fixed charge. Both of the channel's faces end in In. The insulator has just enough extra anions to take the electrons of the faces' cut bonds. The insulator was melted and quenched between the faces by the learned potential PET-MAD, with every mass set to 25 u, under restraints that keep the channel whole, its back bonds free of anions, the anions apart and the film unpolarised. Then r²SCAN relaxed it for up to about eight steps at one k-point, with the channel's inner planes held, and lined up the two sides by the potentials at their atoms. The insulator's edges are medians over 6 cells of the glass alone, which PET-MAD quenched and r²SCAN relaxed. They are from PBE0 with 1/ε∞ of exact exchange, in one snapshot of PET-MAD's zero-point and 300 K vibrations. The channel's edges are HSE06's at r²SCAN's lattice, with the valence edge raised as spin–orbit coupling raises r²SCAN's. The code is our DFT code, but for the channel's lattice and spin–orbit shift and the glass's ε∞, which are VASP's.", "check_against_measurements": {"summary": "This method failed its check, against internal photoemission from one group on 12 channels and photoemission from seven groups on silicon. Between channels, a change in the insulator's conduction edge over the channel's valence edge was 0.68 eV off (root mean square), where 0.5 was allowed and predicting no change gives 0.70. A change of insulator was 0.69 eV off for electrons, against 0.64, and 0.87 for holes, against 0.92. Without silica, both were about twice as far off as predicting no change. Against internal photoemission, the conduction edges of insulators other than silica lay 0.5 eV too low on silicon, on average, and 0.5 eV too high on germanium. Barriers for holes were 0.7 eV too high on average, and Al₂O₃'s and HfO₂'s on silicon 0.9 to 2.3 eV too high. Nine of the alloy channels weren't compared, SiGe among them. The channel's gap, which the barrier for electrons subtracts, is unchecked, as are the density, the permittivity and the bonds.", "properties": {}}, "caveats": ["The potential feels no long-range field, and it sets where the ions near the interface end up, and so the interface's dipole. Melting eight pairs again in r²SCAN moved their mean barriers by up to 0.7 eV, and the standard errors leave that out.", "A stack has a gap if r²SCAN gives it over 0.3 eV at its one k-point. The others are averaged in, and the mean is unsound if they are the majority.", "By our own rule, a cell is partly crystallised if its cations' strongest Bragg peak is over half a perfect crystal's. Glassy ones have 0.15 to 0.4 of it, and some lie between.", "The hybrid's gaps of these glasses can miss those of real films by about 2 eV either way. Silica's is 9.9 eV against a measured 8.9 (Afanas'ev and Stesmans, 2000)."], "this_stack": {"electron_barrier_ev": 1.647, "hole_barrier_ev": 1.941, "r2scan_gap_at_one_k_point_ev": 1.73}, "mean_of_all_stacks": {"electron_barrier_ev": 1.465, "hole_barrier_ev": 2.123, "percent_with_a_gap": 100.0}, "partly_crystallised": false, "strongest_bragg_peak_of_the_cations": 0.158, "mean_atom_of_the_channel_faces": {"bonds_to_insulator_anions": 2.312, "bonds_to_insulator_cations": 0.25, "bonds_along_the_face": 0.0, "share_with_under_four_bonds": 0.062}, "largest_force_left_ev_angstrom": 0.121, "quench_ps": 13.8, "structure_from_learned_potential": {"lattice_angstrom": [[11.81, 0.0, 0.0], [0.0, 11.81, 0.0], [0.0, 0.0, 31.448]], "sites_fractional": [["In", 0.9854, 0.9651, 0.4582], ["In", 0.2587, 0.2915, 0.4797], ["In", 0.0129, 0.5107, 0.4666], ["In", 0.265, 0.7399, 0.4729], ["In", 0.47, 0.978, 0.465], ["In", 0.7843, 0.2892, 0.4781], ["In", 0.4876, 0.5113, 0.4738], ["In", 0.7427, 0.7571, 0.4773], ["P", 0.1278, 0.3745, 0.422], ["P", 0.362, 0.137, 0.4279], ["P", 0.1441, 0.8705, 0.4207], ["P", 0.3777, 0.6243, 0.4191], ["P", 0.6267, 0.3773, 0.4304], ["P", 0.8728, 0.1277, 0.4265], ["P", 0.6198, 0.8697, 0.422], ["P", 0.8651, 0.629, 0.4255], ["In", 0.0008, 0.2475, 0.3763], ["In", 0.2539, 0.0094, 0.3757], ["In", 0.9996, 0.7481, 0.3774], ["In", 0.2497, 0.4992, 0.3747], ["In", 0.5007, 0.2486, 0.3798], ["In", 0.7454, 0.9988, 0.3767], ["In", 0.5011, 0.7495, 0.3739], ["In", 0.7467, 0.5002, 0.3779], ["P", 0.125, 0.125, 0.3286], ["P", 0.375, 0.375, 0.3286], ["P", 0.125, 0.625, 0.3286], ["P", 0.375, 0.875, 0.3286], ["P", 0.625, 0.125, 0.3286], ["P", 0.875, 0.375, 0.3286], ["P", 0.625, 0.625, 0.3286], ["P", 0.875, 0.875, 0.3286], ["In", 0.0, 0.0, 0.2817], ["In", 0.25, 0.25, 0.2817], ["In", 0.0, 0.5, 0.2817], ["In", 0.25, 0.75, 0.2817], ["In", 0.5, 0.0, 0.2817], ["In", 0.75, 0.25, 0.2817], ["In", 0.5, 0.5, 0.2817], ["In", 0.75, 0.75, 0.2817], ["P", 0.125, 0.375, 0.2347], ["P", 0.375, 0.125, 0.2347], ["P", 0.125, 0.875, 0.2347], ["P", 0.375, 0.625, 0.2347], ["P", 0.625, 0.375, 0.2347], ["P", 0.875, 0.125, 0.2347], ["P", 0.625, 0.875, 0.2347], ["P", 0.875, 0.625, 0.2347], ["In", 0.0, 0.25, 0.1878], ["In", 0.25, 0.0, 0.1878], ["In", 0.0, 0.75, 0.1878], ["In", 0.25, 0.5, 0.1878], ["In", 0.5, 0.25, 0.1878], ["In", 0.75, 0.0, 0.1878], ["In", 0.5, 0.75, 0.1878], ["In", 0.75, 0.5, 0.1878], ["P", 0.125, 0.125, 0.1408], ["P", 0.375, 0.375, 0.1408], ["P", 0.125, 0.625, 0.1408], ["P", 0.375, 0.875, 0.1408], ["P", 0.625, 0.125, 0.1408], ["P", 0.875, 0.375, 0.1408], ["P", 0.625, 0.625, 0.1408], ["P", 0.875, 0.875, 0.1408], ["In", 0.0082, 0.9936, 0.094], ["In", 0.2543, 0.2501, 0.093], ["In", 0.0055, 0.4959, 0.0941], ["In", 0.2515, 0.7497, 0.0918], ["In", 0.4985, 0.9998, 0.096], ["In", 0.7502, 0.2527, 0.0953], ["In", 0.5027, 0.5001, 0.0893], ["In", 0.7585, 0.7369, 0.0945], ["P", 0.1353, 0.3804, 0.0461], ["P", 0.3849, 0.1257, 0.0459], ["P", 0.1292, 0.8741, 0.0425], ["P", 0.3738, 0.6313, 0.0391], ["P", 0.6427, 0.3759, 0.0426], ["P", 0.8861, 0.1321, 0.0516], ["P", 0.6229, 0.8657, 0.0549], ["P", 0.8838, 0.6157, 0.0461], ["In", 0.0132, 0.2486, 0.0026], ["In", 0.2468, 0.0203, 0.999], ["In", 0.9993, 0.7471, 0.9962], ["In", 0.2275, 0.5199, 0.9919], ["In", 0.5449, 0.2169, 0.0022], ["In", 0.7651, 0.9879, 0.0184], ["In", 0.4908, 0.7805, 0.999], ["In", 0.7965, 0.4757, 0.9918], ["O", 0.7159, 0.708, 0.8788], ["O", 0.4184, 0.4673, 0.7822], ["O", 0.738, 0.8787, 0.6378], ["Ti", 0.2057, 0.1535, 0.7465], ["Ti", 0.4993, 0.8057, 0.8011], ["O", 0.7213, 0.8928, 0.5176], ["Hf", 0.5903, 0.9765, 0.9326], ["Hf", 0.3641, 0.5777, 0.7425], ["O", 0.1373, 0.1727, 0.6195], ["Hf", 0.2565, 0.5134, 0.5577], ["O", 0.3034, 0.556, 0.6228], ["Ti", 0.4032, 0.2377, 0.5998], ["O", 0.7465, 0.7868, 0.7253], ["O", 0.1574, 0.8312, 0.8338], ["Hf", 0.2027, 0.0469, 0.6541], ["Ti", 0.7159, 0.4215, 0.7565], ["O", 0.9706, 0.7812, 0.5864], ["O", 0.2578, 0.6506, 0.789], ["Ti", 0.1434, 0.274, 0.5783], ["O", 0.1893, 0.6853, 0.9022], ["O", 0.8633, 0.721, 0.6516], ["O", 0.3319, 0.4397, 0.9514], ["O", 0.9724, 0.832, 0.7638], ["Hf", 0.3612, 0.9327, 0.8985], ["O", 0.1167, 0.0491, 0.7875], ["O", 0.5205, 0.2508, 0.5633], ["O", 0.5561, 0.8681, 0.8677], ["O", 0.4972, 0.3435, 0.8661], ["Ti", 0.1533, 0.7743, 0.5997], ["Ti", 0.5463, 0.72, 0.8941], ["Ti", 0.6913, 0.9368, 0.8397], ["O", 0.962, 0.7464, 0.9258], ["O", 0.7159, 0.2898, 0.7878], ["O", 0.4752, 0.6709, 0.8355], ["Hf", 0.294, 0.6913, 0.8529], ["Ti", 0.8118, 0.7832, 0.7786], ["O", 0.7409, 0.9426, 0.9004], ["O", 0.6583, 0.0462, 0.5882], ["O", 0.113, 0.1272, 0.9754], ["O", 0.6532, 0.813, 0.8003], ["O", 0.2452, 0.0368, 0.8637], ["O", 0.1068, 0.9127, 0.6337], ["Ti", 0.5993, 0.932, 0.6203], ["O", 0.3931, 0.7566, 0.9058], ["Ti", 0.6189, 0.5821, 0.5609], ["Hf", 0.9521, 0.5168, 0.8181], ["O", 0.3173, 0.7817, 0.604], ["O", 0.3632, 0.8639, 0.8324], ["O", 0.5963, 0.4641, 0.6132], ["O", 0.297, 0.3422, 0.5856], ["O", 0.1434, 0.2877, 0.7487], ["O", 0.6046, 0.6346, 0.5054], ["O", 0.3317, 0.9548, 0.6842], ["O", 0.1083, 0.4295, 0.8084], ["Ti", 0.3492, 0.8487, 0.7231], ["O", 0.4891, 0.6475, 0.5839], ["O", 0.3258, 0.7191, 0.6895], ["O", 0.6457, 0.3726, 0.7087], ["O", 0.8464, 0.8619, 0.9847], ["Ti", 0.1914, 0.4221, 0.8565], ["Ti", 0.712, 0.7402, 0.6735], ["O", 0.5175, 0.8724, 0.5743], ["Hf", 0.1785, 0.136, 0.9131], ["Ti", 0.1522, 0.5261, 0.6515], ["Hf", 0.9809, 0.0019, 0.7464], ["O", 0.1037, 0.6635, 0.4813], ["O", 0.8986, 0.4965, 0.6051], ["O", 0.5509, 0.7584, 0.6552], ["Ti", 0.8798, 0.6467, 0.5988], ["O", 0.1445, 0.6441, 0.567], ["Hf", 0.5172, 0.4929, 0.8338], ["O", 0.23, 0.5059, 0.7115], ["O", 0.1897, 0.205, 0.5304], ["O", 0.3289, 0.0964, 0.7848], ["O", 0.9014, 0.0442, 0.6013], ["O", 0.4654, 0.9292, 0.7592], ["Ti", 0.2251, 0.9593, 0.8127], ["Ti", 0.6475, 0.3261, 0.8979], ["O", 0.6317, 0.5172, 0.784], ["O", 0.1152, 0.4387, 0.6018], ["O", 0.6852, 0.44, 0.857], ["O", 0.0163, 0.199, 0.9031], ["O", 0.4523, 0.7259, 0.7548], ["O", 0.5395, 0.2766, 0.9406], ["Ti", 0.0317, 0.7415, 0.5257], ["O", 0.5564, 0.568, 0.898], ["Ti", 0.4846, 0.0739, 0.7781], ["Hf", 0.3823, 0.3191, 0.916], ["O", 0.084, 0.6017, 0.969], ["O", 0.0908, 0.4637, 0.896], ["Ti", 0.0551, 0.6236, 0.9061], ["O", 0.2226, 0.8589, 0.7557], ["Ti", 0.5952, 0.478, 0.6723], ["O", 0.9156, 0.9614, 0.6918], ["O", 0.9775, 0.2819, 0.5706], ["O", 0.8266, 0.9167, 0.814], ["Ti", 0.102, 0.444, 0.7371], ["Ti", 0.6365, 0.3371, 0.5821], ["Hf", 0.9173, 0.8996, 0.6347], ["O", 0.4404, 0.9218, 0.9632], ["O", 0.3185, 0.5157, 0.8595], ["O", 0.6629, 0.4316, 0.5386], ["O", 0.543, 0.0169, 0.6626], ["O", 0.8441, 0.646, 0.7972], ["O", 0.7927, 0.1605, 0.5271], ["O", 0.5137, 0.1528, 0.732], ["O", 0.8887, 0.5407, 0.8806], ["O", 0.9189, 0.3409, 0.8429], ["O", 0.0431, 0.4458, 0.6861], ["Ti", 0.739, 0.5549, 0.8959], ["Ti", 0.4127, 0.6702, 0.6437], ["O", 0.2402, 0.2824, 0.8763], ["O", 0.1089, 0.0678, 0.7087], ["Ti", 0.9765, 0.4496, 0.5571], ["O", 0.3832, 0.8562, 0.5022], ["O", 0.8826, 0.4091, 0.7652], ["O", 0.6445, 0.0763, 0.9797], ["O", 0.7313, 0.6632, 0.5824], ["O", 0.4768, 0.0546, 0.8992], ["O", 0.3552, 0.4259, 0.506], ["O", 0.3138, 0.1881, 0.9448], ["Hf", 0.7972, 0.7865, 0.9297], ["O", 0.7716, 0.2319, 0.8952], ["O", 0.9005, 0.4017, 0.5043], ["O", 0.4825, 0.2633, 0.6492], ["O", 0.4626, 0.5497, 0.6861], ["O", 0.9148, 0.3513, 0.9619], ["Ti", 0.4109, 0.7769, 0.5554], ["O", 0.1063, 0.6661, 0.6461], ["O", 0.6968, 0.5832, 0.6834], ["O", 0.607, 0.0498, 0.8155], ["O", 0.9023, 0.1375, 0.7696], ["O", 0.7573, 0.2668, 0.6064], ["O", 0.3383, 0.6461, 0.5258], ["O", 0.3534, 0.1029, 0.6207], ["O", 0.713, 0.4239, 0.9349], ["O", 0.9297, 0.8288, 0.493], ["Ti", 0.8622, 0.1792, 0.5806], ["Hf", 0.1012, 0.7278, 0.7844], ["Ti", 0.9109, 0.3026, 0.9024], ["O", 0.1188, 0.4438, 0.5248], ["O", 0.6122, 0.7949, 0.9465], ["Ti", 0.4486, 0.1299, 0.6785], ["O", 0.7733, 0.6227, 0.9513], ["O", 0.9388, 0.6062, 0.539], ["O", 0.5714, 0.0802, 0.5006], ["O", 0.2969, 0.1646, 0.6986], ["Ti", 0.6844, 0.0322, 0.5315], ["O", 0.1429, 0.841, 0.5438], ["Ti", 0.8646, 0.2695, 0.7938], ["O", 0.0392, 0.5817, 0.7597], ["O", 0.0541, 0.6439, 0.84], ["O", 0.2285, 0.972, 0.9362]]}, "structure_after_r2scan": {"lattice_angstrom": [[11.81, 0.0, 0.0], [0.0, 11.81, 0.0], [0.0, 0.0, 31.448]], "sites_fractional": [["In", 0.9923, 0.9782, 0.4575], ["In", 0.2509, 0.2795, 0.4792], ["In", 0.0125, 0.5076, 0.4648], ["In", 0.2607, 0.7355, 0.4721], ["In", 0.4676, 0.9693, 0.4655], ["In", 0.7625, 0.3016, 0.4845], ["In", 0.4697, 0.4982, 0.4708], ["In", 0.766, 0.7775, 0.4735], ["P", 0.1266, 0.3699, 0.4211], ["P", 0.3618, 0.131, 0.4285], ["P", 0.1434, 0.8719, 0.4206], ["P", 0.3721, 0.6231, 0.4177], ["P", 0.6195, 0.3749, 0.4289], ["P", 0.8655, 0.1332, 0.4297], ["P", 0.6214, 0.8698, 0.4217], ["P", 0.8647, 0.6277, 0.4248], ["In", 0.9957, 0.2438, 0.3769], ["In", 0.2535, 0.0081, 0.3751], ["In", 0.9995, 0.7483, 0.3774], ["In", 0.2466, 0.4961, 0.374], ["In", 0.4986, 0.2448, 0.3795], ["In", 0.748, 0.0021, 0.3773], ["In", 0.5012, 0.7478, 0.3741], ["In", 0.7437, 0.4982, 0.3779], ["P", 0.125, 0.125, 0.3286], ["P", 0.375, 0.375, 0.3286], ["P", 0.125, 0.625, 0.3286], ["P", 0.375, 0.875, 0.3286], ["P", 0.625, 0.125, 0.3286], ["P", 0.875, 0.375, 0.3286], ["P", 0.625, 0.625, 0.3286], ["P", 0.875, 0.875, 0.3286], ["In", 0.0, 0.0, 0.2817], ["In", 0.25, 0.25, 0.2817], ["In", 0.0, 0.5, 0.2817], ["In", 0.25, 0.75, 0.2817], ["In", 0.5, 0.0, 0.2817], ["In", 0.75, 0.25, 0.2817], ["In", 0.5, 0.5, 0.2817], ["In", 0.75, 0.75, 0.2817], ["P", 0.125, 0.375, 0.2347], ["P", 0.375, 0.125, 0.2347], ["P", 0.125, 0.875, 0.2347], ["P", 0.375, 0.625, 0.2347], ["P", 0.625, 0.375, 0.2347], ["P", 0.875, 0.125, 0.2347], ["P", 0.625, 0.875, 0.2347], ["P", 0.875, 0.625, 0.2347], ["In", 0.0, 0.25, 0.1878], ["In", 0.25, 0.0, 0.1878], ["In", 0.0, 0.75, 0.1878], ["In", 0.25, 0.5, 0.1878], ["In", 0.5, 0.25, 0.1878], ["In", 0.75, 0.0, 0.1878], ["In", 0.5, 0.75, 0.1878], ["In", 0.75, 0.5, 0.1878], ["P", 0.125, 0.125, 0.1408], ["P", 0.375, 0.375, 0.1408], ["P", 0.125, 0.625, 0.1408], ["P", 0.375, 0.875, 0.1408], ["P", 0.625, 0.125, 0.1408], ["P", 0.875, 0.375, 0.1408], ["P", 0.625, 0.625, 0.1408], ["P", 0.875, 0.875, 0.1408], ["In", 0.005, 0.9957, 0.0935], ["In", 0.2522, 0.2519, 0.0927], ["In", 0.0022, 0.4991, 0.0936], ["In", 0.2497, 0.751, 0.0911], ["In", 0.4971, 0.0006, 0.0958], ["In", 0.748, 0.2541, 0.0953], ["In", 0.5001, 0.5014, 0.0893], ["In", 0.7551, 0.7405, 0.0943], ["P", 0.1307, 0.3813, 0.0454], ["P", 0.3809, 0.125, 0.0455], ["P", 0.124, 0.8749, 0.0419], ["P", 0.3732, 0.6341, 0.0372], ["P", 0.6378, 0.3757, 0.0426], ["P", 0.8812, 0.1334, 0.0504], ["P", 0.6211, 0.8683, 0.0528], ["P", 0.8789, 0.6199, 0.0456], ["In", 0.0018, 0.2561, 0.001], ["In", 0.2351, 0.0274, 0.9988], ["In", 0.9932, 0.749, 0.9948], ["In", 0.2236, 0.521, 0.9922], ["In", 0.5444, 0.2116, 0.0029], ["In", 0.7624, 0.9897, 0.015], ["In", 0.488, 0.788, 0.9967], ["In", 0.7856, 0.4818, 0.9922], ["O", 0.7113, 0.7016, 0.8766], ["O", 0.407, 0.4587, 0.7817], ["O", 0.7259, 0.8697, 0.6365], ["Ti", 0.184, 0.1404, 0.7456], ["Ti", 0.4943, 0.8066, 0.8003], ["O", 0.7271, 0.8911, 0.5205], ["Hf", 0.5848, 0.9799, 0.9268], ["Hf", 0.3596, 0.5713, 0.7419], ["O", 0.1207, 0.1619, 0.619], ["Hf", 0.2508, 0.5036, 0.5575], ["O", 0.2951, 0.5446, 0.6229], ["Ti", 0.3931, 0.2246, 0.6008], ["O", 0.7377, 0.7517, 0.7216], ["O", 0.1547, 0.8148, 0.8331], ["Hf", 0.1844, 0.0383, 0.6551], ["Ti", 0.6929, 0.4099, 0.7586], ["O", 0.9668, 0.774, 0.5843], ["O", 0.2493, 0.6402, 0.7879], ["Ti", 0.1335, 0.2642, 0.5781], ["O", 0.1875, 0.678, 0.9009], ["O", 0.8536, 0.7137, 0.6466], ["O", 0.3186, 0.431, 0.9505], ["O", 0.9636, 0.8115, 0.7616], ["Hf", 0.345, 0.9332, 0.8998], ["O", 0.095, 0.0295, 0.7874], ["O", 0.5105, 0.2282, 0.5638], ["O", 0.5567, 0.863, 0.8605], ["O", 0.4834, 0.3402, 0.8677], ["Ti", 0.1449, 0.7622, 0.6005], ["Ti", 0.5407, 0.7221, 0.8909], ["Ti", 0.6907, 0.9361, 0.8326], ["O", 0.9553, 0.7416, 0.9223], ["O", 0.6942, 0.2792, 0.7896], ["O", 0.4675, 0.6699, 0.8337], ["Hf", 0.2894, 0.6913, 0.8508], ["Ti", 0.8039, 0.7671, 0.7735], ["O", 0.7364, 0.9416, 0.893], ["O", 0.6387, 0.0375, 0.5901], ["O", 0.0983, 0.1294, 0.9751], ["O", 0.6512, 0.8082, 0.7958], ["O", 0.2231, 0.0302, 0.8637], ["O", 0.0947, 0.9021, 0.634], ["Ti", 0.5844, 0.9193, 0.6214], ["O", 0.3885, 0.7613, 0.9037], ["Ti", 0.6074, 0.5562, 0.5609], ["Hf", 0.9406, 0.5047, 0.8176], ["O", 0.3108, 0.7695, 0.6031], ["O", 0.3564, 0.8657, 0.8313], ["O", 0.5746, 0.4313, 0.6079], ["O", 0.2877, 0.3296, 0.5845], ["O", 0.1265, 0.2774, 0.7495], ["O", 0.5772, 0.5976, 0.5082], ["O", 0.32, 0.9526, 0.6845], ["O", 0.102, 0.423, 0.8092], ["Ti", 0.3396, 0.8414, 0.723], ["O", 0.4813, 0.6308, 0.5857], ["O", 0.3176, 0.713, 0.6889], ["O", 0.6325, 0.3693, 0.7076], ["O", 0.8434, 0.8648, 0.9803], ["Ti", 0.1862, 0.4184, 0.8567], ["Ti", 0.701, 0.7261, 0.6676], ["O", 0.5127, 0.8569, 0.5736], ["Hf", 0.1612, 0.1346, 0.9131], ["Ti", 0.1459, 0.5158, 0.6512], ["Hf", 0.9536, 0.9877, 0.749], ["O", 0.1004, 0.6596, 0.4804], ["O", 0.8912, 0.4915, 0.6021], ["O", 0.5396, 0.7552, 0.6536], ["Ti", 0.8684, 0.6391, 0.5933], ["O", 0.137, 0.6358, 0.5669], ["Hf", 0.5005, 0.4884, 0.8348], ["O", 0.2255, 0.4976, 0.7111], ["O", 0.1738, 0.1965, 0.5292], ["O", 0.3081, 0.0802, 0.7839], ["O", 0.8892, 0.0337, 0.6005], ["O", 0.4586, 0.9254, 0.758], ["Ti", 0.2116, 0.9527, 0.8127], ["Ti", 0.6354, 0.3262, 0.8997], ["O", 0.6152, 0.5135, 0.7848], ["O", 0.1091, 0.4304, 0.6015], ["O", 0.6696, 0.4371, 0.8577], ["O", 0.0087, 0.2167, 0.9053], ["O", 0.4418, 0.7225, 0.7545], ["O", 0.5291, 0.2651, 0.9411], ["Ti", 0.0312, 0.741, 0.5246], ["O", 0.5452, 0.5713, 0.8973], ["Ti", 0.4678, 0.0694, 0.7787], ["Hf", 0.372, 0.3079, 0.9175], ["O", 0.0795, 0.6034, 0.9684], ["O", 0.0828, 0.4595, 0.8959], ["Ti", 0.053, 0.6199, 0.9061], ["O", 0.2142, 0.848, 0.755], ["Ti", 0.5807, 0.4615, 0.6672], ["O", 0.9, 0.9447, 0.6924], ["O", 0.9687, 0.2788, 0.5699], ["O", 0.8203, 0.9262, 0.7985], ["Ti", 0.0991, 0.4343, 0.737], ["Ti", 0.6347, 0.306, 0.5806], ["Hf", 0.9079, 0.889, 0.6343], ["O", 0.4362, 0.9268, 0.9595], ["O", 0.3136, 0.5141, 0.858], ["O", 0.6735, 0.3994, 0.5377], ["O", 0.5296, 0.0054, 0.6646], ["O", 0.8336, 0.6358, 0.7975], ["O", 0.7728, 0.1687, 0.5336], ["O", 0.4909, 0.1475, 0.7332], ["O", 0.8741, 0.511, 0.882], ["O", 0.9132, 0.3307, 0.8393], ["O", 0.0395, 0.434, 0.6859], ["Ti", 0.7254, 0.5512, 0.8962], ["Ti", 0.4033, 0.6626, 0.6427], ["O", 0.2322, 0.2777, 0.8767], ["O", 0.0879, 0.0556, 0.709], ["Ti", 0.972, 0.4449, 0.5544], ["O", 0.383, 0.8441, 0.5017], ["O", 0.8564, 0.4033, 0.7655], ["O", 0.6414, 0.0736, 0.9752], ["O", 0.7202, 0.6491, 0.5767], ["O", 0.4653, 0.0495, 0.8934], ["O", 0.3454, 0.4132, 0.506], ["O", 0.3012, 0.1751, 0.9447], ["Hf", 0.7921, 0.7861, 0.9267], ["O", 0.7673, 0.2455, 0.8971], ["O", 0.8997, 0.4002, 0.5026], ["O", 0.4654, 0.2477, 0.6511], ["O", 0.4564, 0.5425, 0.6846], ["O", 0.9036, 0.3645, 0.9621], ["Ti", 0.407, 0.7616, 0.5545], ["O", 0.1012, 0.6575, 0.6467], ["O", 0.6831, 0.569, 0.6664], ["O", 0.6006, 0.0468, 0.8126], ["O", 0.8893, 0.1383, 0.7656], ["O", 0.7521, 0.2533, 0.6137], ["O", 0.3297, 0.6352, 0.5252], ["O", 0.3384, 0.0909, 0.6207], ["O", 0.688, 0.4301, 0.9373], ["O", 0.9358, 0.8356, 0.4904], ["Ti", 0.8573, 0.1757, 0.5846], ["Hf", 0.0917, 0.7141, 0.7842], ["Ti", 0.9047, 0.3231, 0.9019], ["O", 0.1139, 0.4385, 0.5239], ["O", 0.6072, 0.8022, 0.9423], ["Ti", 0.428, 0.1116, 0.679], ["O", 0.7648, 0.6258, 0.9502], ["O", 0.9352, 0.6036, 0.5365], ["O", 0.5683, 0.0698, 0.5016], ["O", 0.2749, 0.1567, 0.6987], ["Ti", 0.6784, 0.0278, 0.5348], ["O", 0.1432, 0.8333, 0.5429], ["Ti", 0.8461, 0.262, 0.7932], ["O", 0.0286, 0.5671, 0.7596], ["O", 0.0377, 0.6349, 0.8401], ["O", 0.2115, 0.9682, 0.9372]]}, "definitions": "The barrier for holes is the channel's valence edge less the insulator's, and that for electrons is the insulator's conduction edge less the channel's. By our own rule, the glass's valence edge passes over one filled level for every 20 anions, which in oxides usually puts it 0.2 to 0.7 eV under the highest, and with nitrogen can put it further. Its conduction edge passes over up to as many empty levels that are spread over fewer than ten atoms.", "run_times": ["r²SCAN and HSE06 on the channel's crystal in our DFT code (8 atoms): 28 s on 16 vCPUs (AMD EPYC).", "melt, quench and vibrations of the glass with PET-MAD, 6 runs (102 atoms): 1,561 to 2,541 s each on 4 vCPUs (AMD EPYC).", "r²SCAN relaxation of the glass in our DFT code, 6 runs (102 atoms): 176 to 588 s each on 16 vCPUs (AMD EPYC).", "levels of the glass in our DFT code, once with HSE06 and twice with dielectric-dependent PBE0, 6 runs (102 atoms): 340 to 670 s each on 16 vCPUs (AMD EPYC).", "melt and quench of the insulator on the channel with PET-MAD, 10 runs (241 atoms): 702 to 1,224 s each on 16 vCPUs (AMD EPYC, Intel Xeon).", "r²SCAN relaxation of the stack in our DFT code, 10 runs (241 atoms): 287 to 960 s each on 16 vCPUs (AMD EPYC, Intel Xeon)."]}